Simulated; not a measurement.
{"material": "amorphous Sb₆₀Se₄₀", "nominal_atomic_percent": {"Sb": 60.0, "Se": 40.0}, "how_its_cells_were_made": "A learned potential (a NEP) cooled 6 melts of about 100 atoms (starting temperature 1200 K) at 0.7 to 2.1 K/ps, under 0.3 GPa, and another, PET-MAD, annealed them. VASP, in r²SCAN+rVV10 without spin, then relaxed each glass's atoms and volume at 0 K. The melts were cooled under a load, which was chosen to bring six trial glasses near their measured densities. So fast a quench leaves more disorder than a real glass has, and the composition may really crystallise or unmix.", "cell": "Number 2 of 6. One cell's values scatter about the glass's.", "atoms_in_the_cell": {"Sb": 60, "Se": 40}, "structure": {"method": "A learned potential's quench, last relaxed in r²SCAN+rVV10 by our DFT code.", "cubic_cell_side_angstrom": 14.559, "positions_angstrom": {"Sb": [[14.05, 13.43, 5.17], [12.86, 10.78, 2.51], [12.19, 1.46, 6.36], [3.54, 3.0, 7.29], [7.32, 8.39, 10.43], [8.77, 8.53, 12.94], [8.69, 0.29, 8.97], [1.17, 4.68, 6.78], [8.95, 0.48, 1.36], [5.09, 13.61, 1.04], [8.61, 4.32, 8.14], [4.73, 4.41, 9.59], [6.36, 0.09, 11.9], [12.81, 6.1, 3.65], [11.13, 9.71, 0.42], [4.16, 14.25, 4.4], [6.98, 12.61, 6.21], [12.45, 6.32, 12.87], [9.51, 7.38, 1.79], [1.68, 0.71, 5.68], [9.23, 0.07, 11.77], [11.61, 11.8, 8.38], [6.24, 8.22, 14.38], [9.56, 11.74, 11.92], [0.64, 7.31, 0.39], [5.28, 4.17, 4.96], [3.79, 2.85, 13.74], [2.04, 4.54, 2.8], [9.7, 0.37, 5.36], [6.67, 2.59, 13.32], [5.56, 0.65, 6.72], [12.25, 5.17, 8.26], [10.09, 12.5, 3.74], [0.95, 4.78, 10.88], [6.46, 12.25, 13.45], [12.37, 12.05, 11.17], [10.89, 8.29, 4.25], [13.76, 9.42, 6.25], [12.55, 9.31, 12.47], [9.5, 6.62, 9.76], [1.76, 0.91, 8.7], [14.41, 8.41, 2.94], [1.67, 13.16, 1.97], [14.26, 11.9, 0.29], [7.38, 5.65, 3.05], [6.03, 8.07, 3.83], [13.47, 3.45, 12.45], [2.74, 11.11, 7.7], [12.46, 14.38, 13.93], [11.48, 1.07, 9.14], [2.48, 12.42, 11.4], [0.32, 0.97, 12.69], [3.52, 7.7, 11.33], [0.7, 9.7, 13.34], [2.78, 8.57, 3.62], [6.47, 11.84, 8.96], [0.24, 3.05, 4.58], [7.47, 8.18, 6.46], [12.47, 2.76, 1.75], [9.61, 5.78, 12.5]], "Se": [[3.33, 0.26, 13.97], [9.89, 1.96, 3.31], [7.71, 13.33, 2.98], [8.77, 10.6, 9.19], [3.13, 7.57, 1.22], [7.06, 2.3, 5.39], [13.7, 6.71, 10.46], [6.36, 5.9, 7.21], [4.7, 11.81, 5.21], [6.81, 1.94, 1.27], [10.81, 3.44, 9.91], [11.33, 3.84, 6.02], [2.32, 5.94, 12.87], [4.0, 2.87, 2.89], [4.95, 9.75, 8.37], [3.12, 6.46, 9.08], [7.27, 2.49, 9.52], [14.18, 3.32, 8.52], [3.37, 2.67, 11.1], [11.48, 5.69, 1.15], [11.02, 2.2, 14.22], [7.26, 9.49, 2.03], [3.51, 11.52, 1.2], [1.73, 8.86, 6.81], [1.19, 11.71, 4.12], [9.52, 6.72, 5.79], [10.1, 12.04, 0.02], [4.68, 10.99, 12.05], [13.57, 6.78, 6.24], [12.1, 9.28, 8.27], [14.46, 14.16, 10.48], [9.31, 10.7, 5.35], [3.65, 13.75, 9.36], [2.82, 6.18, 4.73], [5.77, 6.49, 11.84], [13.03, 0.13, 1.9], [6.37, 5.72, 0.66], [1.53, 10.48, 9.97], [14.22, 12.33, 7.5], [0.08, 3.38, 0.25]]}}, "density": {"method": "The volume that VASP's r²SCAN+rVV10 gave after the learned potential's quench.", "known_error": "It was about 4% under the measured density in 32 chalcogenide glasses and films.", "g_per_cm3": 5.63}, "thermal_conductivity": {"method": "Calculated by the harmonic theory of Allen and Feldman, in r²SCAN+rVV10 without spin, by our plane-wave PAW DFT code. That relaxed the cell's atoms again at its volume, to 0.003 eV/Å, and found its force constants by perturbation theory, at 300 eV and Γ. They were interpolated to 4×4×4 wavevectors. The long-ranged forces of the Born charges are left out in this cell, where the filled and empty levels at that k-point, which may be a defect's, lie within 0.5 eV, and the levels there are smeared by 0.05 eV. A mode's diffusivity sums its couplings to the others by the heat flux, and we gave that sum's delta function a Gaussian's standard deviation of 0.32 meV, which is four spacings of the lower half of the modes. The modes have Bose–Einstein statistics, and the structure is frozen at every temperature. Anharmonicity, the long free paths of sound waves, any electrons' heat and a film's interfaces are left out.", "known_error": "It usually reads low, and it failed its check on changes. For about 35 chalcogenide glasses and films at room temperature, it gave a median of about 0.75 of the measured value, and 0.6 to 1.15 for eight in ten. Most bulk selenides read about 0.7, as did Ge₂Sb₂Te₅, the best-measured film, while one laboratory's films and two Te-rich glasses mostly read high. It followed the changes among bulk Ge–Ga–Se glasses, but among like tellurides it did worse than assuming none. Other temperatures are unchecked, and many such glasses soften or crystallise below 600 K.", "cautions": ["Some of these results are doubtful; see the notes after them."], "at_300_k_w_per_m_k": 0.177, "along_x_y_and_z_at_300_k_w_per_m_k": [0.195, 0.16, 0.175], "by_temperature_w_per_m_k": {"100 K": 0.163, "150 K": 0.171, "200 K": 0.175, "250 K": 0.176, "300 K": 0.177, "400 K": 0.178, "500 K": 0.178, "600 K": 0.179}, "notes_on_the_results": {"cautions": ["In this cell, some interpolated modes away from Γ are imaginary, and are left out."]}}, "notes_on_the_results": {"remarks": ["2 of the 6 melts showed Bragg peaks at first, and ended amorphous only when cooled again, faster."]}, "run_times": ["r²SCAN+rVV10 relaxation, perturbation theory and Allen–Feldman sums in our DFT code (100 atoms): 956 s on 16 vCPUs (AMD EPYC)."]}